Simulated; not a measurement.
{"formula": "TlCu(SeO4)(OH)", "space_group": "P2_1/m", "property": "relaxed structure and formation energy", "method": {"name": "r²SCAN", "program": "our DFT code", "known_error": "On layered and molecular crystals in our tests, it missed measured formation enthalpies by 0.09 eV per atom on average, and without dispersion forces made volumes 4% too large. Its competing phases and elements may have used any of our builds. Put on one zero, their energies agreed within 0.13 meV per atom in nine of ten, but about one magnetic run in fifty ended in another state."}, "notes": ["A learned potential took the relaxation's first steps, and DFT finished it. No distortion of lower symmetry was looked for, except any that an order of spins or orbitals brings, so the crystal may be unstable against one.", "The values with spin–orbit coupling rest on a further run, with no atom moved and the spins started along c. All the others leave it out. In our tests on six compounds, our DFT code and VASP differed by 0.01 eV per atom on average in the coupling's effect on the formation energy.", "The hull is built from a list of measured and predicted phases of these elements, in the same method. Most of those were relaxed by a learned potential and then loosely by DFT, which in a few left the potential's cell as it was.", "In our tests the cohesive energies of 22 transition metals missed by 0.4 eV per atom on average, and a compound carries its elements' errors in proportion.", "Without spin–orbit coupling, which lowers free atoms of Tl, Pb, Bi and Po, the cohesive energy is too high.", "A label such as O1 counts that element's sites, in the structure's order.", "Our list of phases has no other structure of this formula, so none was compared.", "r²SCAN binds monovalent Cu in oxides too weakly against divalent Cu and the metal, by about 0.1 eV for each Cu atom in our test against measurement. So it makes Cu₂O unstable against CuO and Cu, though the real one is stable.", "Its gap is called direct or indirect in the zone of the magnetic cell, which is twice as large as the crystal's primitive cell and folds its bands.", "r²SCAN can choose the wrong magnetic order, or give one to a crystal that really has none."], "caution": "Some of these results are doubtful; see the notes after them.", "values": {"formation_energy_eV_per_atom": -0.861, "energy_above_hull_meV_per_atom": 0, "cohesive_energy_eV_per_atom": 3.64, "band_gap_eV": 1.56, "gap_is_direct": false, "least_direct_gap_eV": 1.63, "density_g_per_cm3": 5.75, "volume_Å3_per_atom": 13.73, "magnetic_order": "antiferromagnetic", "kind_of_order_is_decided_in_this_method": true, "net_moment_μB_per_formula_unit": 0.0, "formation_energy_with_spin_orbit_eV_per_atom": -0.839, "band_gap_with_spin_orbit_eV": 1.55, "dimensions_of_bonding": 2, "is_polar": false, "nearest_neighbours_Å": {"H–O": 0.97, "Se–O": 1.63, "Cu–O": 1.91, "Tl–O": 2.65}, "neighbours": {"Tl": "7 O at 2.65 to 3.26 Å [2 more O at 3.69 Å]", "Cu": "6 O (2 at 1.91, 2 at 2.01 and 2 at 2.46 Å) [CuO₆ octahedron, uneven bonds, angles 80 to 100°]", "H": "1 O at 0.97 Å, facing 2 O at 2.30 Å (O–H···O 126°)", "Se": "4 O (1 at 1.63, 2 at 1.64 and 1 at 1.71 Å) [SeO₄ tetrahedron, angles 105 to 113°]", "O1": "1 H at 0.97 Å, 2 Cu at 1.91 Å (Cu–O–Cu 102°) and 1 Tl at 2.65 Å", "O2": "1 Se at 1.63 Å and 4 Tl (1 at 3.05, 2 at 3.17 and 1 at 3.26 Å)", "O3": "1 Se at 1.71 Å and 2 Cu at 2.01 Å", "O4": "1 Se at 1.64 Å, 1 Cu at 2.46 Å (Se–O–Cu 116°) and 1 Tl at 2.76 Å"}, "shortest_distances_of_other_pairs_Å": {"Cu–Cu": 2.97, "Tl–Tl": 3.78, "Tl–Cu": 3.8}, "lowest_mixture_of_other_formulas": [{"formula": "CuSeO4·H2O", "space_group": "P-1", "share_of_atoms": 0.5, "formation_energy_eV_per_atom": -0.831, "structure_is_from": "the Materials Project"}, {"formula": "Tl2SeO4", "space_group": "P2_12_12_1", "share_of_atoms": 0.389, "formation_energy_eV_per_atom": -0.91, "structure_is_from": "the Materials Project"}, {"formula": "CuO", "space_group": "C2/c", "share_of_atoms": 0.111, "formation_energy_eV_per_atom": -0.771, "structure_is_from": "the Materials Project"}], "energy_above_that_mixture_meV_per_atom": -6}, "measured": ["Measured at an unlisted temperature: a = 4.585 Å, b = 5.959 Å, c = 9.041 Å and β = 94.26° (Giester, Zeitschrift für Kristallographie 201, 59, 1992; COD 8103853). The relaxed volume is 0.3% larger. In the measured cell, the relaxed fractional coordinates put every atom but H within 0.05 Å of its measured place, and every H within 0.14 Å. A measured place of H is often rough, above all where it was found with X-rays, which hardly see H and put it too near the atom that it is bonded to.", "Measured: volume 13.69 Å³/atom (diffraction)."], "structure": {"cell": {"a": 4.58, "b": 5.933, "c": 9.127, "beta": 94.81}, "sites": [["Tl", "2e", 0.0925, 0.25, 0.3842], ["Cu", "2a", 0, 0, 0], ["H", "2e", 0.4003, 0.25, 0.1048], ["Se", "2e", 0.4874, 0.25, 0.7709], ["O", "2e", 0.1878, 0.25, 0.1014], ["O", "2e", 0.6632, 0.25, 0.6226], ["O", "2e", 0.7332, 0.25, 0.9231], ["O", "4f", 0.2934, 0.0198, 0.7859]], "relaxed_in": "r²SCAN", "before_relaxation": {"source": "a measured one from the Crystallography Open Database", "space_group": "P2_1/m", "cell": {"a": 4.585, "b": 5.959, "c": 9.041, "beta": 94.26}, "sites": [["Tl", "2e", 0.0967, 0.25, 0.3868], ["Cu", "2a", 0, 0, 0], ["H", "2e", 0.403, 0.25, 0.12], ["Se", "2e", 0.4856, 0.25, 0.7714], ["O", "2e", 0.1868, 0.25, 0.0994], ["O", "2e", 0.6564, 0.25, 0.6194], ["O", "2e", 0.7299, 0.25, 0.9195], ["O", "4f", 0.2895, 0.0227, 0.7859]]}}, "notes_on_the_results": {"notes": ["Through its 7 O, Tl shares edges with 4 Tl and 2 Cu, and corners with 4 Tl and 6 Se. Through its 6 O, Cu shares edges with 2 Tl and 2 Cu, and corners with 4 Se. Through its 4 O, Se shares corners with 6 Tl and 4 Cu.", "The strongest bonds, judged by their lengths, form layers, and the shortest contact between those is Tl–O at 3.05 Å.", "The formation energy is relative to hcp Tl, fcc Cu, H₂ molecules, trigonal Se and O₂ molecules.", "Without a U, the gap in r²SCAN of a compound with moments on an open d shell can be several times too narrow."]}, "run_times": {"relaxation_and_ground_state": ["Our DFT code, r²SCAN single point, 10 runs (18 atoms): from 9 s (30 k-points, light settings) to 20 s (40 k-points, spin-polarised) on 4 vCPUs (AMD EPYC), summing to 2.3 min.", "Our DFT code, r²SCAN single point, 10 runs (36 atoms, spin-polarised, light settings): from 7 s (16 k-points) to 15 s (15 k-points) on 16 vCPUs (AMD EPYC), summing to 1.8 min.", "Our DFT code, r²SCAN relaxation, 4 runs (spin-polarised): from 20 s (18 atoms, 144 k-points, 2 steps) to 30 s (36 atoms, 24 k-points, 10 steps) on 16 vCPUs (AMD EPYC), summing to 95 s.", "Our DFT code, r²SCAN single point with band energies, 4 runs (36 atoms, spin-polarised): from 18 s (18 k-points, bands at 15 k-points) to 63 s (72 k-points, bands at 73 k-points) on 16 vCPUs (AMD EPYC), summing to 2.4 min.", "Our DFT code, r²SCAN+SOC single point with band energies (36 atoms, 18 k-points, bands at 15 k-points): 4.1 min on 16 vCPUs (AMD EPYC).", "Together these used 2.8 vCPU-hours."]}}